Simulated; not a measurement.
{"formula": "Ta2Te3", "space_group": "C2/m", "property": "pair of antisites", "of": {"defect": "Ta and Te on each other's sites", "charge": 0}, "method": {"name": "r²SCAN+rVV10 supercell, relaxed in a fixed cell", "program": "dft", "known_error": "It wasn't checked against measurement; in seven tests a larger cell changed it by up to 0.34 eV, and may change it by more where the two atoms aren't neighbours or leave their sites."}, "notes": ["Two nearby atoms of unlike elements, from among Ta and Te, were exchanged in a supercell of 50 atoms that repeats every 11.5 Å, and all atoms were relaxed in the fixed cell.", "An element's sites are numbered in the order in which the structure lists them.", "The values leave out spin–orbit coupling."], "caution": "The crystal's structure or ground state is in some doubt; see the notes after the results.", "values": {"energy_to_exchange_two_nearby_atoms_eV": 4.5}, "structure": {"cell": {"a": 14.673, "b": 3.518, "c": 12.294, "beta": 123.47}, "sites": [["Ta", "4i", 0.0835, 0, 0.1448], ["Ta", "4i", 0.2721, 0, 0.6117], ["Te", "4i", 0.0695, 0, 0.361], ["Te", "4i", 0.3104, 0, 0.2878], ["Te", "4i", 0.3968, 0, 0.0277]], "relaxed_in": "r²SCAN+rVV10", "starting_structure": "a measured one from the Crystallography Open Database"}, "ground_state": {"method": "r²SCAN+rVV10", "program": "dft", "energy_above_hull_meV_per_atom": 0, "magnetic_order": "none"}, "notes_on_the_results": {"notes": ["The cheapest pair that stays exchanged is Ta1–Te1 (2.78 Å), whose exchange takes 4.50 eV.", "The mean distance to the atoms that were nearest to each site goes from 2.92 to 3.33 Å with Te on Ta1's site (4 Ta and 5 Te, which end at 2.65 to 3.99 Å) and from 2.80 to 2.90 Å with Ta on Te1's site (1 Te and 3 Ta, which end at 2.64 to 3.59 Å). The distances that shorten by 0.4 Å or more, to under 3.6 Å, are 1 Ta–Te from 3.52 to 2.79 Å, 1 Ta–Te from 4.06 to 2.85 Å and 1 Ta–Ta from 4.54 to 3.43 Å. Besides, 1 Te and 1 Ta move by 1.2 to 1.3 Å.", "A learned potential (PET-OMat) gave DFT its first guesses. It also pushed the atoms around this pair to look for other minima, and the lowest that it reached in that way led DFT to the form that counts. Also relaxed: Ta1–Te1 (2.78 Å) from its first guess, 0.40 eV higher; Ta2–Te1 (5.20 Å), 0.73 eV higher; Ta2–Te1 (4.54 Å), 0.89 eV higher; Ta2–Te1 (2.87 Å), 0.92 eV higher; Ta1–Te2 (4.48 Å) from a pushed guess, 1.02 eV higher; Ta1–Te2 (4.48 Å) from its first guess, 1.10 eV higher; Ta2–Te2 (4.32 Å), 1.47 eV higher; Ta1–Te3 (5.75 Å), 1.52 eV higher; Ta1–Te3 (6.14 Å), 1.63 eV higher; Ta1–Te3 (5.52 Å), 1.63 eV higher. Part of that comparison is only on the relaxation's coarser k-points. Ta2–Te2 (2.78 Å), Ta2–Te1 (2.78 Å), Ta1–Te2 (2.78 Å) and Ta1–Te3 (2.88 Å) don't count, since on relaxing one of the two atoms goes back to its own site. Further pairs were relaxed only with that potential, which puts Ta2–Te3 (4.42 Å) and Ta2–Te3 (4.38 Å) higher, though it can misrank them.", "The remaining notes are on the crystal's structure and ground state.", "Learned potentials relaxed some other structures of this formula and put them higher, and DFT didn't calculate them, so one may still be lower."]}, "run_times": {"this_property": ["The learned potential PET-OMat, relaxations of a supercell with an antisite pair, 2 runs (50 atoms): 32 s (7 defect positions) and 44 s (8 defect positions) on 16 vCPUs (Intel Xeon).", "r²SCAN+rVV10 relaxation in a fixed cell, 17 runs (50 atoms, 16 k-points): from 87 s (7 steps) to 4.9 min (17 steps) on 16 vCPUs (AMD EPYC), summing to 44 min.", "r²SCAN+rVV10 single point, 33 runs: from 48 s (10 atoms, 600 k-points) to 4.7 min (50 atoms, 120 k-points) on 16 vCPUs (AMD EPYC), summing to 71 min.", "r²SCAN+rVV10 single point (10 atoms, 80 k-points): 16 s on 4 vCPUs (AMD EPYC).", "Together these used 31 vCPU-hours.", "Its runs, timed or not, include those on the perfect crystal."]}}